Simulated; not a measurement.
{"formula": "SeS", "space_group": "Fddd", "property": "infrared spectrum", "method": {"name": "r²SCAN+rVV10, from the harmonic vibrations at Γ and the Born charges, with the response to a field in r²SCAN", "program": "dft", "known_error": "In our tests of r²SCAN on 200 measured infrared and Raman lines of 41 crystals, half of the frequencies were within 1.6% and nine in ten within 7%, soft ones worst, but no intensity was compared with a measurement."}, "notes": ["By symmetry, the optical modes are 2Ag + 3B1g + 3B2g + 4B3g, seen in Raman spectra alone; 2B1u + 2B2u + 3B3u, seen in infrared spectra alone; and 2Au, seen in neither.", "Only a few kinds of bond are examined in naming a mode's motion, so it may also stretch others.", "The lines are at their harmonic, transverse frequencies, and a negative one is imaginary. Stability away from Γ wasn't calculated. Intensities are areas, averaged over directions and for a mole of the formula as it's written. A relative one has the largest as 100, and is null where symmetry forbids the line. Brackets give the direction of the field that is absorbed. Only the main shares of the kinetic energy are given.", "The remaining notes are on the crystal's structure and ground state.", "The gap in r²SCAN+rVV10 is typically 20 to 30% too narrow, by our tests."], "structure": {"origin_choice": 2, "cell": {"a": 5.032, "b": 11.801, "c": 19.114}, "sites": [["Se", "16g", 0.125, 0.125, 0.3066], ["S", "16f", 0.125, 0.2699, 0.125]], "relaxed_in": "r²SCAN+rVV10", "starting_structure": "a calculated one from the Alexandria database"}, "values": {"infrared_active_lines": 7, "strongest_line_cm-1": null, "as_calculated_for_the_unstable_structure": {"strongest_line_cm-1": 186, "its_intensity_km_per_mol": 3.75, "total_intensity_km_per_mol": 6.51, "highest_polar_longitudinal_frequency_cm-1": 394, "lines": [{"frequency_cm-1": -53, "symmetry": "B3u (∥ a)", "relative_intensity": 0, "raman_active": false, "kinetic_energy": "S 60%, Se 40%"}, {"frequency_cm-1": -23, "symmetry": "B3g", "relative_intensity": null, "raman_active": true, "kinetic_energy": "S 58%, Se 42%"}, {"frequency_cm-1": -2, "symmetry": "B3g", "relative_intensity": null, "raman_active": true, "kinetic_energy": "S 52%, Se 48%"}, {"frequency_cm-1": 22, "symmetry": "B2g", "relative_intensity": null, "raman_active": true, "kinetic_energy": "Se 71%, S 29%"}, {"frequency_cm-1": 25, "symmetry": "B3u (∥ a)", "relative_intensity": 0, "raman_active": false, "kinetic_energy": "Se 63%, S 37%"}, {"frequency_cm-1": 26, "symmetry": "B3g", "relative_intensity": null, "raman_active": true, "kinetic_energy": "Se 83%, S 17%"}, {"frequency_cm-1": 55, "symmetry": "B1g", "relative_intensity": null, "raman_active": true, "kinetic_energy": "Se 74%, S 26%"}, {"frequency_cm-1": 123, "symmetry": "B2g", "relative_intensity": null, "raman_active": true, "kinetic_energy": "Se 91%"}, {"frequency_cm-1": 128, "symmetry": "B2u (∥ b)", "relative_intensity": 2, "raman_active": false, "kinetic_energy": "Se 90%"}, {"frequency_cm-1": 183, "symmetry": "Ag", "relative_intensity": null, "raman_active": true, "kinetic_energy": "Se 85%, S 15%"}, {"frequency_cm-1": 186, "symmetry": "B1u (∥ c)", "relative_intensity": 100, "raman_active": false, "kinetic_energy": "S 91%"}, {"frequency_cm-1": 186, "symmetry": "B1g", "relative_intensity": null, "raman_active": true, "kinetic_energy": "S 92%"}, {"frequency_cm-1": 192, "symmetry": "Au", "relative_intensity": null, "raman_active": false, "kinetic_energy": "Se 85%"}, {"frequency_cm-1": 306, "symmetry": "B3u (∥ a)", "relative_intensity": 0, "raman_active": false, "kinetic_energy": "S 74%, Se 26%", "motion": "stretches Se–S"}, {"frequency_cm-1": 306, "symmetry": "B3g", "relative_intensity": null, "raman_active": true, "kinetic_energy": "S 73%, Se 27%", "motion": "stretches Se–S"}, {"frequency_cm-1": 350, "symmetry": "B2u (∥ b)", "relative_intensity": 68, "raman_active": false, "kinetic_energy": "S 61%, Se 39%", "motion": "stretches Se–S"}, {"frequency_cm-1": 353, "symmetry": "B2g", "relative_intensity": null, "raman_active": true, "kinetic_energy": "S 62%, Se 38%", "motion": "stretches Se–S"}, {"frequency_cm-1": 359, "symmetry": "Au", "relative_intensity": null, "raman_active": false, "kinetic_energy": "S 85%", "motion": "stretches Se–S"}, {"frequency_cm-1": 360, "symmetry": "Ag", "relative_intensity": null, "raman_active": true, "kinetic_energy": "S 85%, Se 15%", "motion": "stretches Se–S"}, {"frequency_cm-1": 394, "symmetry": "B1u (∥ c)", "relative_intensity": 1, "raman_active": false, "kinetic_energy": "S 80%, Se 20%", "motion": "stretches Se–S"}, {"frequency_cm-1": 395, "symmetry": "B1g", "relative_intensity": null, "raman_active": true, "kinetic_energy": "S 82%, Se 18%", "motion": "stretches Se–S"}]}}, "ground_state": {"method": "r²SCAN+rVV10", "program": "dft", "energy_above_hull_meV_per_atom": 134, "magnetic_order": "none"}, "notes_on_the_results": {"notes": ["No line or strength counts as a value, since the structure is unstable.", "The Born charges, as means over directions and each element's atoms, are 0.15 for Se and −0.15 for S.", "An imaginary frequency means that in r²SCAN+rVV10 the crystal would distort along that vibration. Moving the atoms along the vibration at 53i cm⁻¹ would lower the space group to Fdd2.", "The remaining notes are on the crystal's structure and ground state.", "Another structure of this formula, one built by analogy with a form of TeSe, in space group P1, lies 92 meV per atom below the crystal."]}, "run_times": {"this_property": ["r²SCAN+rVV10 finite-difference Γ-point phonons with their ground state (8 atoms, 80 k-points): 34 s on 16 vCPUs (Intel Xeon).", "r²SCAN DFPT permittivity and Born charges with their ground state (8 atoms, 80 k-points, further k-points of its own for the field's response): 18 s on 16 vCPUs (Intel Xeon).", "Together these used 14 vCPU-minutes."]}}